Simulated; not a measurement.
{"formula": "Sr4Bi2O", "space_group": "I4/mmm", "property": "barrier to an ion's migration", "of": {"ion": "O", "charge": -2, "mechanism": "vacancy", "path": "the easiest"}, "method": {"name": "r²SCAN+rVV10 in a supercell, on paths from nudged elastic bands in the learned potential PET-MAD", "program": "The DFT code, with UPET 0.3.1 and ASE 3.30 for the paths", "known_error": "For doubly charged ions in crystals without moments we have compared only four barriers with measurements, which plain r²SCAN missed by 0.1 to 0.3 eV, three of them too low."}, "notes": ["The values leave out spin–orbit coupling.", "The remaining notes are on the crystal's structure and ground state.", "Without spin–orbit coupling, the gap in r²SCAN+rVV10 of a compound of Pb, Bi or Po can be far wider than the real one, as it is in PbTe and Bi₂Te₃.", "With spin–orbit coupling a gap in r²SCAN+rVV10 is usually too narrow, so it needn't be nearer the real one than the gap without."], "caution": "Some of these results are doubtful; see the notes after them.", "values": {"barrier_eV": null}, "structure": {"cell": {"a": 5, "c": 17.445}, "sites": [["Sr", "4c", 0, 0.5, 0], ["Sr", "4e", 0, 0, 0.1668], ["Bi", "4e", 0, 0, 0.361], ["O", "2a", 0, 0, 0]], "relaxed_in": "r²SCAN+rVV10", "starting_structure": "a calculated one from the Open Quantum Materials Database"}, "ground_state": {"method": "r²SCAN+rVV10", "program": "dft", "energy_above_hull_meV_per_atom": 0, "magnetic_order": "none"}, "notes_on_the_results": {"notes": ["No barrier is given, since with the charge of O as a simple ion, the saddle's supercell has no gap left, so either that isn't its charge or the supercell is too small.", "The search ran in the learned potential PET-MAD, in a supercell of 63 atoms that repeats every 13.7 Å, with the crystal's lattice held. The vacancy is made by removing O²⁻, against a uniform background charge.", "Energies are counted from the vacancy's lowest form, and the potential's values, with the same correction for the cell's size, are in brackets. Those values and all of the potential's other figures below come from structures that the potential relaxed and DFT didn't. The hop calculated in r²SCAN+rVV10 is one of 9.41 Å along ⟨111⟩, with its saddle at 3.92 eV (4.03).", "The potential's own energies, on structures that it relaxed and DFT didn't, give 4.03 eV. Taken as they stand, DFT's give a path in all three directions at 3.92 eV, which includes −0.28 eV for the cell's size, from structures that the potential relaxed and DFT didn't. That figure fails a check, so it may be far off, and doesn't count as a value.", "In the supercell the potential has 4.31 eV for the saddle that limits its own easiest path, and on the same structures, with no atom moved, a second potential, PET-OMat, has 3.65 eV."]}, "run_times": {"this_property": ["The learned potential PET-MAD, relaxations and nudged elastic bands for a vacancy's hops, then single points of the smaller cell in PET-OMat (62 atoms, at least 3 paths, minima and saddles relaxed again with 251 atoms): 30 min on 16 vCPUs (Intel Xeon).", "The learned potential PET-MAD, finite-difference Hessian to precondition DFT's steps, 2 runs (62 atoms): 44 to 46 s each on 4 vCPUs (AMD EPYC).", "r²SCAN+rVV10 single point, 6 runs (62 atoms, 1 k-point, charged cell): 15 to 19 s each on 16 vCPUs (AMD EPYC), summing to 1.7 min.", "Together these used 8.4 vCPU-hours."]}}